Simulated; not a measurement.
{"title": "Dissociative adsorption, on bare Ge(100), with buckled dimers (p(2×2)): SiCl₄ dissociates at its bond to Cl", "sort": "dissociative adsorption", "process": "Steps of this sort occur in chemical vapour and atomic layer deposition. These molecules and this surface are one of many combinations that were calculated for comparison, and need not be a working process.", "equation": "SiCl₄ → SiCl₃* + Cl*", "notation": "A star marks what is bound to the surface.", "surface": "bare Ge(100), with buckled dimers (p(2×2))", "molecules": ["SiCl₄, silicon tetrachloride"], "series": [{"series": "on several surfaces: SiCl₄ dissociates at its bond to Cl", "what_changes": "the surface", "here": "bare Ge(100), with buckled dimers (p(2×2))"}, {"series": "on bare Ge(100), with buckled dimers (p(2×2)): MCl₄ dissociates at its bond to Cl", "what_changes": "the central atom M", "here": "Si"}, {"series": "on bare Ge(100), with buckled dimers (p(2×2)): a precursor of Si dissociates at its bond to Cl", "what_changes": "the rest of the precursor", "here": "SiCl₄"}], "method": {"slab": "The slab was cut from the bulk crystal, with 7 atomic layers and an H-capped back. The lowest 2 layers and their H are held. The cell has r²SCAN+rVV10's own lattice constants. The p(2×2) buckling stands in for the real face's closely related c(4×2). For this record DFT relaxed all but the 32 held atoms of the slab's 72 (Ge₅₆H₁₆), in a periodic cell of 11.31 by 11.31 Å at 90° (1.28 nm²) that is 27.5 Å high.", "dft": "Plane-wave PAW DFT in our DFT code, with a cutoff of 510 eV (around which the plane waves fade out), a 2×2 mesh of k-points shifted from Γ by 0.5 and 0.5 of a step, Gaussian smearing of 0.01 eV and a dipole correction. Each gas is one molecule in a box, at the same cutoff. Structures were converged on r²SCAN+rVV10's own forces, to 0.03 eV/Å unless a doubt says otherwise, by our optimiser, in which a learned potential only chooses the next point. Each energy is then a single point with a search for lower electronic states, magnetic ones included. The values in HSE06-D3(BJ), rev-vdW-DF2 and RPBE are such single points on r²SCAN+rVV10's structures, and not those methods' own minima or saddles. RPBE has no dispersion term, so can put a state that dispersion binds, as it does a large adsorbed molecule, far too high.", "search": "Paths were searched with the potential PET-MAD (PET-MAD-S 1.6, learned from r²SCAN without spin), with D3(BJ) added. From 8 choices of reacting atoms it relaxed 191 poses with the bonds half made, tried to climb from 9 of them to saddles, and drove the bonds from 20 other starts, and found 13 paths, repeats included. The choices were of these sorts: with the molecule's Si brought to a Ge atom bonded to three Ge, and its Cl to a Ge atom bonded to three Ge, across the bond between those; with the molecule's Si brought to a Ge atom bonded to three Ge, and its Cl to a Ge atom bonded to three Ge. A second learned potential made 125 further searches for saddles and relaxed 200 poses of the adsorbed gas. 4 of the lowest paths were then tried in DFT. The record gives one that runs downhill from the gas if there is one, and otherwise the lowest, preferring those without side reactions. Each saddle has a negative curvature in DFT, and was followed down on both sides. A lower path, or another reaction altogether, may exist. Any barrier between the gas and the path's start wasn't searched for in DFT.", "zero_point_terms": "They are harmonic, from the vibrations of 12 atoms at and around the reacting bonds, with all the others held. Each is for r²SCAN+rVV10's own states, and needn't suit a method whose value is between others.", "warnings": "The optimiser's points go through the program's interface for dynamics, which can warn of a trajectory's energy whenever the search jumps to an unrelated structure. A real change of electronic state at a given structure shows against its single point, and is then listed as a doubt."}, "known_errors": ["This sort of step missed our check against measurements. Against 2 measured activation energies of water's and methanol's sticking on Si(001), with zero-point terms added, r²SCAN+rVV10 was off by 0.45 eV on average (123% of their mean size), and too low in each. On the same structures the error was 0.27 eV (74%) in HSE06-D3(BJ), 0.33 eV (92%) in rev-vdW-DF2, 0.15 eV (40%) in RPBE. An apparent activation energy of sticking is only a rough measure of the saddle's energy from the gas. No precursor was checked.", "In 97 random steps of this kind, searched with one potential, a second search with twice the tries found a path more than 0.1 eV lower, or one with no barrier, in 16, where barriers averaged 0.9 eV. Three slower ones hadn't ended, and neither search can find a mechanism that wasn't among its routes.", "On our structures, mostly of non-metals, VASP's single points repeated 133 of r²SCAN+rVV10's barriers to 0.008 eV on average (1% of their mean size), and 159 reaction energies to 0.012 eV (1%). A finer k-mesh moved such values by under 0.01 eV on average (under 1%), and by 0.17 eV at most.", "Energies are electronic ones, extrapolated to no smearing, with no zero-point, thermal or entropy terms and no spin–orbit coupling. They hold for this slab and coverage, and the slab's size wasn't varied for this case."], "reacting_bonds": {"site_and_mechanism": "with the molecule's Si brought to a Ge atom bonded to three Ge, and its Cl to a Ge atom bonded to three Ge", "bonds_to_form": ["Si73–Ge52", "Cl75–Ge53"], "bonds_to_break": ["Si73–Cl75"]}, "outcome": "Two saddles were found on the path.", "values": [{"quantity": "barrier", "definition": "The energy of saddle 2 less that of the adsorbed complex. It's the path's largest rise from a minimum to a later saddle. The path itself starts 0.12 eV above the latter, and no barrier between those two was calculated.", "eV": {"r²SCAN+rVV10": 0.43, "HSE06-D3(BJ)": 0.44, "rev-vdW-DF2": 0.41, "RPBE": 0.61}, "agreement": "The slab's 3 methods with dispersion span 0.03 eV, or 7% of r²SCAN+rVV10's value.", "zero_point_term_to_add_eV": {"r²SCAN+rVV10": -0.02}}, {"quantity": "saddle's energy from the gas", "definition": "The energy of saddle 2 less that of the reactants apart. It's negative where the saddle lies below the gas's level.", "eV": {"r²SCAN+rVV10": 0.0, "HSE06-D3(BJ)": -0.2, "rev-vdW-DF2": 0.02, "RPBE": 0.93}, "agreement": "The slab's 3 methods with dispersion lie on both sides of zero, and span 0.22 eV.", "zero_point_term_to_add_eV": {"r²SCAN+rVV10": -0.01}}, {"quantity": "reverse barrier", "definition": "The energy of saddle 2 less that of the path's end. It's the largest such rise on the way back from the path's end.", "eV": {"r²SCAN+rVV10": 1.54, "HSE06-D3(BJ)": 1.57, "rev-vdW-DF2": 1.34, "RPBE": 1.49}, "agreement": "The slab's 3 methods with dispersion span 0.23 eV, or 15% of r²SCAN+rVV10's value.", "zero_point_term_to_add_eV": {"r²SCAN+rVV10": -0.02}}, {"quantity": "largest rise", "definition": "Each method's own largest rise from one state to a later one, between the reactants and the products, among the states that it calculated. In r²SCAN+rVV10 it's from the adsorbed complex to saddle 2.", "eV": {"r²SCAN+rVV10": 0.43, "HSE06-D3(BJ)": 0.44, "rev-vdW-DF2": 0.41, "RPBE": 0.93}, "agreement": "The slab's 3 methods with dispersion span 0.03 eV, or 7% of r²SCAN+rVV10's value.", "zero_point_term_to_add_eV": {"r²SCAN+rVV10": -0.02}}, {"quantity": "adsorption energy", "definition": "The energy of the adsorbed complex less that of the reactants apart. It's negative where the gas binds, before it reacts. Only places near the reacting sites were searched.", "eV": {"r²SCAN+rVV10": -0.44, "HSE06-D3(BJ)": -0.63, "rev-vdW-DF2": -0.39, "RPBE": 0.32}, "agreement": "The slab's 3 methods with dispersion agree on the sign, and span 0.24 eV, or 55% of r²SCAN+rVV10's value. RPBE, without dispersion, has the opposite sign to r²SCAN+rVV10.", "zero_point_term_to_add_eV": {"r²SCAN+rVV10": 0.01}}, {"quantity": "reaction energy", "definition": "The energy of the path's end less that of the reactants apart. It's negative where the step releases energy. The product is the minimum in which this path ends, and may not be the lowest.", "eV": {"r²SCAN+rVV10": -1.54, "HSE06-D3(BJ)": -1.77, "rev-vdW-DF2": -1.32, "RPBE": -0.57}, "agreement": "The slab's 3 methods with dispersion agree on the sign, and span 0.45 eV, or 29% of r²SCAN+rVV10's value. RPBE, without dispersion, has the same sign as r²SCAN+rVV10.", "zero_point_term_to_add_eV": {"r²SCAN+rVV10": 0.01}}, {"quantity": "reaction energy to the lowest product found", "definition": "The same equation's energy, to the lowest product of a separate search over sites and conformers, which a learned potential proposed and DFT relaxed. No path to that product was calculated. This case's series take this value. Its route or site, before it relaxed: with the molecule's Si brought to a Ge atom bonded to three Ge, and its Cl to a Ge atom bonded to three Ge, across the bond between those. In it Ge50 is bonded to Si73, Ge42, Ge47 and Ge53; Ge53 is bonded to Cl75, Ge45, Ge46 and Ge50; Si73 is bonded to Cl76, Cl74, Cl77 and Ge50; Cl75 is bonded to Ge53.", "eV": {"r²SCAN+rVV10": -1.75, "HSE06-D3(BJ)": -2.0, "rev-vdW-DF2": -1.49, "RPBE": -0.74}, "agreement": "The slab's 3 methods with dispersion agree on the sign, and span 0.51 eV, or 29% of r²SCAN+rVV10's value. RPBE, without dispersion, has the same sign as r²SCAN+rVV10."}], "rate_constants": {"about": "log₁₀ of rates in s⁻¹ over one saddle at one site, by harmonic transition-state theory. Each takes its method's energies, and r²SCAN+rVV10's quantum vibrations of the atoms that the zero-point terms cover, with those under 50 cm⁻¹ raised to that. The spread is that of the methods with dispersion. It isn't the whole error, since tunnelling, other paths, anharmonic motion and the other atoms' entropy are left out. None is given where a barrier is too low for the theory, or from a molecule that the method binds by under 3kT. They haven't been checked against measurements, and aren't rates of growth or etching.", "tables": [{"of": "From the gas over saddle 2. It's for a free site and an ideal gas at 1 Torr, and holds while adsorbed molecules mostly desorb again. None is given where they would mostly fill the site.", "rates": [{"celsius": 100, "log10_per_second": {"r²SCAN+rVV10": 0.6, "HSE06-D3(BJ)": 3.3, "rev-vdW-DF2": 0.3, "RPBE": -11.9}, "spread_in_decades": 3.0}, {"celsius": 200, "log10_per_second": {"r²SCAN+rVV10": 0.8, "HSE06-D3(BJ)": 2.9, "rev-vdW-DF2": 0.5, "RPBE": -9.1}, "spread_in_decades": 2.4}, {"celsius": 300, "log10_per_second": {"r²SCAN+rVV10": 0.9, "HSE06-D3(BJ)": 2.7, "rev-vdW-DF2": 0.7, "RPBE": -7.2}, "spread_in_decades": 2.0}, {"celsius": 400, "log10_per_second": {"r²SCAN+rVV10": 1.1, "HSE06-D3(BJ)": 2.5, "rev-vdW-DF2": 0.9, "RPBE": -5.9}, "spread_in_decades": 1.6}]}, {"of": "From the adsorbed complex over saddle 2. The molecule can desorb instead, so this doesn't rank gases by how readily they react.", "rates": [{"celsius": 100, "log10_per_second": {"r²SCAN+rVV10": 6.4, "HSE06-D3(BJ)": 6.4, "rev-vdW-DF2": 6.7, "RPBE": null}, "spread_in_decades": 0.3}, {"celsius": 200, "log10_per_second": {"r²SCAN+rVV10": 7.6, "HSE06-D3(BJ)": 7.6, "rev-vdW-DF2": 7.8, "RPBE": null}, "spread_in_decades": 0.2}, {"celsius": 300, "log10_per_second": {"r²SCAN+rVV10": 8.4, "HSE06-D3(BJ)": 8.4, "rev-vdW-DF2": 8.6, "RPBE": null}, "spread_in_decades": 0.2}, {"celsius": 400, "log10_per_second": {"r²SCAN+rVV10": 8.9, "HSE06-D3(BJ)": 8.9, "rev-vdW-DF2": 9.1, "RPBE": null}, "spread_in_decades": 0.2}]}, {"of": "Backwards from the path's end over saddle 2.", "rates": [{"celsius": 100, "log10_per_second": {"r²SCAN+rVV10": -8.1, "HSE06-D3(BJ)": -8.5, "rev-vdW-DF2": -5.5, "RPBE": -7.5}, "spread_in_decades": 3.0}, {"celsius": 200, "log10_per_second": {"r²SCAN+rVV10": -3.7, "HSE06-D3(BJ)": -4.1, "rev-vdW-DF2": -1.6, "RPBE": -3.2}, "spread_in_decades": 2.5}, {"celsius": 300, "log10_per_second": {"r²SCAN+rVV10": -0.9, "HSE06-D3(BJ)": -1.2, "rev-vdW-DF2": 0.8, "RPBE": -0.5}, "spread_in_decades": 2.0}, {"celsius": 400, "log10_per_second": {"r²SCAN+rVV10": 1.1, "HSE06-D3(BJ)": 0.9, "rev-vdW-DF2": 2.6, "RPBE": 1.5}, "spread_in_decades": 1.7}]}]}, "states": {"about": "All of these are r²SCAN+rVV10's, unless a key names another method. An atom's number is its place in the cell, and a bonded neighbour is any atom within about 1.3 times the sum of the covalent radii, which at a saddle can be a mere contact. Energies count from the surface before the step, with any arriving gas far away. An imaginary wavenumber is from DFT's curvature along a direction that the optimiser's model gave, so its size is a lower limit. Bader's charges are left out where their basins were doubtful, and on a slab with covalent bonds between like atoms, where their signs can mislead. Löwdin's are on another scale, and are too positive by the electrons that their orbitals miss, as their mean shows. A slab's gap and edges are those of the whole thin slab at its k-points, surface states and underside included, so they aren't the material's own. Those points omit Γ, so they can overstate even the slab's gap, and serve only to compare states. Where a molecule has no bound empty level, its LUMO is a state of its box. The dipole is the whole cell's, and is positive where its positive end is on top.", "in_order": [{"state": "the surface before the step", "is": "a minimum", "bonded_neighbours_Å": {"Ge52": "Ge44 2.53, Ge45 2.53, Ge49 2.53", "Ge53": "Ge46 2.44, Ge45 2.44, Ge50 2.53"}, "loewdin_charges_e": {"Ge52": -0.09, "Ge53": 0.2, "mean of all atoms": 0.03}, "gap_eV": {"r²SCAN+rVV10": 0.42, "HSE06-D3(BJ)": 0.76}, "band_edges_from_the_vacuum_eV": {"r²SCAN+rVV10": {"highest_filled": -5.0, "lowest_empty": -4.58}, "HSE06-D3(BJ)": {"highest_filled": -5.1, "lowest_empty": -4.34}}, "dipole_e_Å": -0.15}, {"state": "the arriving gas", "is": "a molecule of SiCl₄", "lengths_Å": {"Si73–Cl75": 2.02}, "bonded_neighbours_Å": {"Si73": "Cl77 2.02, Cl76 2.02, Cl75 2.02, Cl74 2.02", "Cl75": "Si73 2.02"}, "loewdin_charges_e": {"Si73": 1.19, "Cl75": -0.2, "mean of all atoms": 0.08}, "homo_lumo_gap_eV": {"r²SCAN+rVV10": 7.08, "HSE06-D3(BJ)": 7.89}}, {"state": "the adsorbed complex", "is": "a minimum off the path, the lowest that was found with the gas whole, which may lie at another site", "energy_eV": -0.44, "lengths_Å": {"Si73–Cl75": 2.02, "Cl76–Ge53": 3.35, "Cl75–Ge52": 3.77}, "bonded_neighbours_Å": {"Ge52": "Ge44 2.52, Ge49 2.53, Ge45 2.53", "Ge53": "Ge45 2.44, Ge46 2.45, Ge50 2.55", "Si73": "Cl77 2.02, Cl74 2.02, Cl75 2.02, Cl76 2.03", "Cl75": "Si73 2.02", "Cl76": "Si73 2.03"}, "loewdin_charges_e": {"Ge52": -0.11, "Ge53": 0.2, "Si73": 1.17, "Cl75": -0.18, "Cl76": -0.17, "mean of all atoms": 0.03}, "gap_eV": {"r²SCAN+rVV10": 0.44, "HSE06-D3(BJ)": 0.79}, "dipole_e_Å": -0.01}, {"state": "the path's start", "is": "a minimum", "energy_eV": -0.32, "lengths_Å": {"Si73–Ge52": 4.03, "Cl75–Ge53": 4.97, "Si73–Cl75": 2.02}}, {"state": "saddle 1", "is": "a saddle", "energy_eV": -0.03, "lengths_Å": {"Si73–Ge52": 2.83, "Cl75–Ge53": 4.04, "Si73–Cl75": 2.06}, "angles_deg": {"Cl75–Si73–Ge52": 82, "Si73–Cl75–Ge53": 118}, "imaginary_wavenumber_per_cm": 60, "bonded_neighbours_Å": {"Ge52": "Ge45 2.49, Ge44 2.49, Ge49 2.51, Si73 2.83", "Ge53": "Ge45 2.43, Ge46 2.44, Ge50 2.54", "Si73": "Cl75 2.06, Cl77 2.06, Cl74 2.07, Cl76 2.08, Ge52 2.83", "Cl75": "Si73 2.06"}, "loewdin_charges_e": {"Ge52": -0.07, "Ge53": 0.21, "Si73": 1.08, "Cl75": -0.2, "mean of all atoms": 0.03}, "gap_eV": {"r²SCAN+rVV10": 0.46, "HSE06-D3(BJ)": 0.81}, "dipole_e_Å": -0.56}, {"state": "intermediate 1", "is": "a minimum", "energy_eV": -0.06, "lengths_Å": {"Si73–Ge52": 2.52, "Cl75–Ge53": 3.8, "Si73–Cl75": 2.11}}, {"state": "saddle 2", "is": "a saddle", "energy_eV": 0.0, "lengths_Å": {"Si73–Ge52": 2.49, "Cl75–Ge53": 2.87, "Si73–Cl75": 2.21}, "angles_deg": {"Cl75–Si73–Ge52": 89, "Si73–Cl75–Ge53": 124}, "imaginary_wavenumber_per_cm": 49, "bonded_neighbours_Å": {"Ge52": "Ge45 2.44, Ge44 2.47, Ge49 2.51, Si73 2.49", "Ge53": "Ge45 2.44, Ge46 2.48, Ge50 2.56", "Si73": "Cl74 2.10, Cl77 2.10, Cl76 2.15, Cl75 2.21, Ge52 2.49", "Cl75": "Si73 2.21"}, "loewdin_charges_e": {"Ge52": 0.0, "Ge53": 0.23, "Si73": 0.98, "Cl75": -0.22, "mean of all atoms": 0.03}, "gap_eV": {"r²SCAN+rVV10": 0.54, "HSE06-D3(BJ)": 0.9}, "dipole_e_Å": -0.74}, {"state": "the path's end", "is": "a minimum", "energy_eV": -1.54, "lengths_Å": {"Si73–Ge52": 2.36, "Cl75–Ge53": 2.21, "Si73–Cl75": 4.29}, "bonded_neighbours_Å": {"Ge52": "Si73 2.36, Ge44 2.45, Ge45 2.45, Ge49 2.50", "Ge53": "Cl75 2.21, Ge45 2.46, Ge46 2.47, Ge50 2.59", "Si73": "Cl74 2.03, Cl76 2.05, Cl77 2.06, Ge52 2.36", "Cl75": "Ge53 2.21"}, "loewdin_charges_e": {"Ge52": -0.06, "Ge53": 0.28, "Si73": 0.95, "Cl75": -0.28, "mean of all atoms": 0.03}, "gap_eV": {"r²SCAN+rVV10": 0.51, "HSE06-D3(BJ)": 0.86}, "dipole_e_Å": -0.45}]}, "structures": {"about": "Positions in Å of the reacting groups and the atoms that hold them, with the vacuum along +z. The slab is periodic in its plane, so two bonded atoms may be printed a cell apart. The minima and saddles are r²SCAN+rVV10's.", "the path's start": "Ge44 7.10 1.57 14.06; Ge45 9.75 4.21 14.07; Ge46 12.75 7.22 14.06; Ge49 6.33 4.98 14.83; Ge50 8.93 8.05 15.67; Ge52 8.02 3.30 15.66; Ge53 10.62 6.35 14.85; Si73 9.73 1.72 18.94; Cl74 10.68 0.81 20.47; Cl75 10.05 3.71 19.02; Cl76 10.47 0.99 17.19; Cl77 7.75 1.31 19.05", "saddle 1": "Ge44 7.08 1.53 14.02; Ge45 9.79 4.24 14.02; Ge46 12.76 7.22 14.07; Ge49 6.29 5.02 14.82; Ge50 8.92 8.06 15.70; Ge52 8.00 3.31 15.49; Ge53 10.62 6.36 14.87; Si73 8.83 2.49 18.06; Cl74 9.49 1.83 19.91; Cl75 9.34 4.49 18.21; Cl76 10.03 1.30 16.85; Cl77 6.84 1.97 18.21", "saddle 2": "Ge44 7.09 1.50 14.06; Ge45 9.81 4.29 13.86; Ge46 12.75 7.20 14.14; Ge49 6.28 5.06 14.84; Ge50 8.89 8.07 15.71; Ge52 8.07 3.38 15.33; Ge53 10.60 6.31 14.97; Si73 9.07 2.98 17.57; Cl74 10.05 2.61 19.39; Cl75 10.06 4.95 17.44; Cl76 9.98 1.28 16.60; Cl77 7.13 2.83 18.36", "the path's end": "Ge44 7.01 1.44 13.92; Ge45 9.89 4.32 14.00; Ge46 12.70 7.20 14.07; Ge49 6.21 5.09 14.81; Ge50 8.93 8.03 15.75; Ge52 7.96 3.33 15.14; Ge53 10.75 6.26 15.25; Si73 8.24 2.65 17.38; Cl74 8.22 4.19 18.71; Cl75 11.47 5.46 17.17; Cl76 10.00 1.61 17.54; Cl77 6.71 1.36 17.89"}, "run_times": ["search for the step's paths with the learned potential PET-MAD and D3(BJ) (77 atoms): 2,308 s on 16 vCPUs (AMD EPYC).", "first guesses at the step's saddles with the learned potential PET-MAD and D3(BJ) (77 atoms): 332 s on 16 vCPUs (AMD EPYC).", "searches for saddles and their ends with a learned potential, and not DFT, 3 runs (77 atoms): 6 to 162 s each on one shared H100.", "turning groups about their bonds, with no energies: 2 s on 4 vCPUs (AMD EPYC).", "relaxations with a learned potential, and not DFT, 2 runs (77 atoms): 8 to 33 s each on one shared H100.", "checks of the proposed structures with the learned potential PET-MAD and D3(BJ), 2 runs (77 atoms): 12 to 57 s each on 8 vCPUs (AMD EPYC).", "r²SCAN+rVV10 relaxation in our DFT code, with the learned potential PET-MAD choosing the steps, 9 runs (72 to 77 atoms): 51 to 216 s each on 16 vCPUs (AMD EPYC, Intel Xeon).", "r²SCAN+rVV10 single point in our DFT code, with a search for lower electronic states, 14 runs (72 to 77 atoms): 140 to 509 s each on 16 vCPUs (AMD EPYC, Intel Xeon).", "r²SCAN+rVV10 relaxation of a molecule in our DFT code, with the learned potential PET-MAD choosing the steps (5 atoms): 17 s on 8 vCPUs (AMD EPYC).", "r²SCAN+rVV10 single point of a molecule in our DFT code, with a search for lower electronic states (5 atoms): 17 s on 8 vCPUs (AMD EPYC).", "r²SCAN+rVV10 search for saddles and their ends in our DFT code, with the learned potential PET-MAD choosing the steps (77 atoms): 1,577 s on 16 vCPUs (AMD EPYC).", "search for the lowest product with the learned potential PET-MAD and D3(BJ) (77 atoms): 180 s on 16 vCPUs (AMD EPYC).", "rev-vdW-DF2 single point in our DFT code, with a search for lower electronic states, 2 runs (72 to 77 atoms): 82 to 419 s each on 16 vCPUs (AMD EPYC, Intel Xeon).", "RPBE single point in our DFT code, with a search for lower electronic states, 2 runs (72 to 77 atoms): 85 to 279 s each on 16 vCPUs (AMD EPYC, Intel Xeon).", "HSE06-D3(BJ) single point in our DFT code, with a search for lower electronic states (77 atoms): 636 s on 16 vCPUs (Intel Xeon).", "rev-vdW-DF2 single point of a molecule in our DFT code, with a search for lower electronic states (5 atoms): 14 s on 8 vCPUs (AMD EPYC).", "RPBE single point of a molecule in our DFT code, with a search for lower electronic states (5 atoms): 7 s on 8 vCPUs (AMD EPYC).", "HSE06-D3(BJ) single point of a molecule in our DFT code, with a search for lower electronic states (5 atoms): 18 s on 8 vCPUs (AMD EPYC).", "HSE06-D3(BJ) single point in our DFT code, with a search for lower electronic states (72 atoms): 24 s on one H200.", "rev-vdW-DF2 single points on 4 structures in our DFT code, with a search for lower electronic states (77 atoms): 1,416 s on 16 vCPUs (AMD EPYC).", "RPBE single points on 4 structures in our DFT code, with a search for lower electronic states (77 atoms): 429 s on 16 vCPUs (AMD EPYC).", "HSE06-D3(BJ) single points on 4 structures in our DFT code, with a search for lower electronic states (77 atoms): 3,265 s on 16 vCPUs (AMD EPYC).", "r²SCAN+rVV10 force constants by finite differences in our DFT code, 5 runs (72 to 77 atoms): 548 to 3,170 s each on 16 vCPUs (AMD EPYC, Intel Xeon).", "r²SCAN+rVV10 force constants by finite differences in our DFT code (5 atoms): 68 s on 8 vCPUs (AMD EPYC)."]}